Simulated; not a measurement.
{"formula": "Sr6CuRu2O12", "space_group": "C2/m", "property": "orbital make-up of the electronic states", "method": {"name": "r²SCAN+U (U = 3 eV on Cu), with Löwdin's projections of the states", "program": "our DFT code", "known_error": "In our tests on eleven compounds of Cr to Ni, VASP's U, which acts on other orbitals than our DFT code's, gave the d states 1 to 9 points more of the valence edge, in one made the lowest empty state another band's, and moved the d states' centre up by up to 0.4 eV and the anion's p down by up to 0.6 in the five where those were compared, while another choice of orbitals often changes a share by 10 to 60% of itself."}, "notes": ["Our DFT code projects the states on free atoms' orbitals, made orthogonal by Löwdin's method, and our own script averages over energy, so counts and shares are approximate.", "A shell's centre is the mean energy of the middle 80% of its filled states, over all its element's atoms, and its marks are the means around their 10% and 90% points. Its count includes its share of the bonds, so a formally empty shell has one too.", "What a shell has below the lowest energy that is counted, as in the 2s bands of N, O and F, is left out, so its count can be short.", "Energies are from the valence-band top, and states are counted down to −12 eV. A shell may have gaps between its marks, so its centre is a mean and needn't be a level. Weight in a distant band can pull a mark far out, and the centre too.", "The U lowers the filled states of the shell that it acts on and raises the empty ones, so these figures depend on its size.", "The shares of the highest filled and the lowest empty state are means over any states that are degenerate with them. Those within 0.3 eV can differ, since a flatter band nearby can outweigh that state.", "The rest of the states lies in shells that aren't named, such as most elements' outer s, or in no orbital, as between the atoms. Most metals' empty p shells aren't projected on, so their neighbours' counts and shares take in part of that weight.", "The empty d shell of Sr is projected on for the shares, and not for the counts.", "The d shell of Sr is wide enough to take in part of the neighbours' states, so its weight in the filled states can be too high.", "The remaining notes are on the crystal's structure and ground state.", "r²SCAN+U can choose the wrong magnetic order, or give one to a crystal that really has none.", "Where Cu is beyond divalent, the gap and the moments can be false: r²SCAN with a U gave both to LaCuO₃, whose films are paramagnetic metals (Wang et al., arXiv:2504.07369, 2025)."], "caution": "The crystal's structure or ground state is in some doubt; see the notes after the results.", "structure": {"cell": {"a": 16.726, "b": 5.575, "c": 6.817, "beta": 114.09}, "sites": [["Sr", "4i", 0.1128, 0, 0.7086], ["Sr", "4i", 0.2079, 0, 0.2879], ["Sr", "4i", 0.4522, 0, 0.7169], ["Cu", "2a", 0, 0, 0], ["Ru", "4i", 0.3329, 0, 0.0014], ["O", "4e", 0.25, 0.25, 0], ["O", "4i", 0.0536, 0, 0.3209], ["O", "4i", 0.2788, 0, 0.6808], ["O", "4i", 0.385, 0, 0.3206], ["O", "8j", 0.0879, 0.2615, -0.0006]], "relaxed_in": "r²SCAN+U (U = 3 eV on Cu)", "starting_structure": "a guess, made by putting other elements into another crystal's structure, and relaxing or resizing it with learned potentials"}, "values": {"filled_shells": {"Cu 3d": {"electrons_per_atom": 9.2, "centre_eV": -3.32, "lower_mark_eV": -5.1, "upper_mark_eV": -0.8}, "Ru 4d": {"electrons_per_atom": 5.6, "centre_eV": -4.21, "lower_mark_eV": -6.5, "upper_mark_eV": -0.3}, "O 2p": {"electrons_per_atom": 5.1, "centre_eV": -2.41, "lower_mark_eV": -5.3, "upper_mark_eV": -0.6}}, "shares_within_0.3_eV_of_the_valence_band_top_percent": {"O 2p": 58, "Ru 4d": 30, "Cu 3d": 5, "Sr 4d": 4, "the rest": 3}, "shares_within_0.3_eV_of_the_conduction_band_bottom_percent": {"Ru 4d": 61, "O 2p": 32, "Sr 4d": 5, "the rest": 3}, "shares_of_the_highest_filled_state_percent": {"O 2p": 54, "Ru 4d": 41, "Sr 4d": 3, "the rest": 2}, "shares_of_the_lowest_empty_state_percent": {"Ru 4d": 61, "O 2p": 28, "Sr 4d": 5, "Cu 3d": 2, "the rest": 4}}, "ground_state": {"method": "r²SCAN+U", "program": "our DFT code", "energy_above_hull_meV_per_atom": 0, "magnetic_order": "antiferromagnetic"}, "notes_on_the_results": {"notes": ["The remaining notes are on the crystal's structure and ground state.", "The electrons with a U may settle in several states, and this is the lowest that a search found in this cell.", "The crystal has moments on Ru, which has no U, and in our tests on such compounds the gap in r²SCAN+U was typically a third of HSE06's.", "The ground state leaves out spin–orbit coupling, which is strong on Ru, and can change or remove the moments, and with them the order and any gap."]}, "run_times": {"this_property": ["Our DFT code, r²SCAN+U single point with density of states, 2 runs (42 atoms, 5×5×5 k-mesh, 11×11×11 k-mesh for the density of states, spin-polarised): 9.9 to 10 min each on 16 vCPUs (AMD EPYC).", "Of these, the runs added for the analysis of the shells (methods run: r²SCAN+U) used 2.7 vCPU-hours.", "Of these, the runs added for the analysis of the band edges (methods run: r²SCAN+U) used 2.6 vCPU-hours.", "A calculation may also rest on runs that weren't added for it."]}}